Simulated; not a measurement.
{"formula": "B4C", "space_group": "Cm", "property": "a dopant's or impurity's charge states, levels and formation energy", "of": {"defect": "interstitial Ni"}, "series": ["Guests between the atoms in B4C (Cm)", "Ni between the atoms in different crystals"], "results": {"r²SCAN": {"method": {"name": "r²SCAN supercell at one k-point, searched from several starting structures in PBEsol, corrected for its size, and set against HSE06's band edges, with the energies of the states that are stable or nearly so from a larger supercell of 315 atoms", "program": "VASP 6.6.1 for the supercells and the alignment of the band edges, and our DFT code for the host's permittivities, gap in HSE06 and competing phases, with our own scripts for the search, the relaxations and the size correction", "known_error": "As it's run here, against 10 measured levels of interstitials (all in Si or Ge), this method was 0.08 eV off on average, or 7% of the gap (18% at worst), where guessing mid-gap is 27% off. Any that it didn't find in the gap (2) count as at its edge. That passed our mark. The tests of the method as it's run here weren't blind: the calculation, and our rules for which values count, were refined after results on those cases had been seen, though nothing was fitted to them. Formation energies were checked only for 8 interstitial 3d metals in Si, and were 0.43 eV (16%) from measured ones on average, and mostly too low.", "formation_energies": "They are VASP's, all lowered by 0.02 eV, which is our DFT code's difference from it on single points at a charge of 0, each with its own elements. That is because VASP's PAW files here are lighter."}, "values": {"host_band_gap_in_HSE06_eV": 3.8, "stable_charges": [2, 1, 0, -2], "transition_levels": [{"charges": "+2/+1", "above_valence_band_eV": 0.18, "below_conduction_band_eV": 3.62}, {"charges": "+1/0", "above_valence_band_eV": 1.09, "below_conduction_band_eV": 2.71}, {"charges": "0/-2", "above_valence_band_eV": 3.73, "below_conduction_band_eV": 0.06}], "formation_energy_with_fermi_level_at_valence_band_top_eV": {"+3": 2.42, "+2": 1.77, "+1": 1.95, "0": 3.04, "-1": 7.03, "-2": 10.51, "-3": 14.65, "-4": 19.08}, "formation_energy_with_fermi_level_in_mid_gap_eV": 3.04, "growth_for_these_energies": {"favours_the_defect": "most", "chemical_potentials_from_elements_at_0_K_eV": {"Ni": -0.37}, "in_equilibrium_with": ["elemental C", "solid Ni₄B₃ from the Materials Project"]}, "unpaired_electrons": {"+2": 2, "+1": 1, "0": 0, "-2": 0}}, "bader_charges": {"method": "Bader's partition of r²SCAN's density in our DFT code, on VASP's structures and spins, in units of e. They are usually much smaller than formal charges.", "by_the_cell's_charge": {"+2": {"guest": 0.57, "nearest_neighbours": [{"element": "B", "count": 9, "mean_charge": 0.45, "in_the_perfect_crystal": 0.6}, {"element": "C", "count": 2, "mean_charge": -2.56, "in_the_perfect_crystal": -2.64}]}, "+1": {"guest": 0.36, "nearest_neighbours": [{"element": "B", "count": 9, "mean_charge": 0.46, "in_the_perfect_crystal": 0.6}, {"element": "C", "count": 2, "mean_charge": -2.56, "in_the_perfect_crystal": -2.64}]}, "0": {"guest": 0.19, "nearest_neighbours": [{"element": "B", "count": 9, "mean_charge": 0.49, "in_the_perfect_crystal": 0.6}, {"element": "C", "count": 2, "mean_charge": -2.56, "in_the_perfect_crystal": -2.64}]}, "−2": {"guest": 0.27, "nearest_neighbours": [{"element": "B", "count": 8, "mean_charge": 0.51, "in_the_perfect_crystal": 0.71}, {"element": "C", "count": 3, "mean_charge": -2.48, "in_the_perfect_crystal": -2.45}]}}}, "second_code": {"method": "Our DFT code repeated the stable states in r²SCAN as single points on VASP's structures and spins, with its own PAW files and its own energies of the elements. It then searched each for a lower electronic state, with the spin free and the atoms held. The structures, the band edges, any change in a larger supercell and any hydrogen-like estimate are taken from the first calculation, so those aren't checked.", "levels_above_valence_band": {"(+2/+1)": {"VASP_eV": 0.18, "dft_eV": 0.2, "difference_as_percent_of_the_gap": 0.5}, "(+1/0)": {"VASP_eV": 1.09, "dft_eV": 1.1, "difference_as_percent_of_the_gap": 0.3}, "(0/−2)": {"VASP_eV": 3.73, "dft_eV": 3.69, "difference_as_percent_of_the_gap": -1.1}}, "formation_energy_from_the_elements_in_mid_gap": {"VASP_eV": 2.68, "dft_eV": 2.66, "difference_as_percent": -0.6}, "search_by_charge": {"+2": "It found no state more than 0.05 eV lower.", "+1": "It found no state more than 0.05 eV lower.", "0": "It found no state more than 0.05 eV lower.", "−2": "It found no state more than 0.05 eV lower."}}, "g0w0": {"method": "Our DFT code ran G₀W₀ from r²SCAN, without spin–orbit coupling, on the host's own cell, with a k-mesh of 4×4×4, and on the defect's closed shells, with the supercell's 120 sites and one k-point. A closed shell's quasiparticle gives the level with the atoms held, and our own code corrects that for the cell's size, taking its charge as a point. VASP's energy of the relaxation that follows is added where an electron leaves, and subtracted where one arrives. A level that takes several electrons at once is the mean of its steps. These levels weren't converged in the cell's size or checked against measurements, and a d or f level can depend strongly on the functional from which G₀W₀ starts.", "host's_gap_eV": 4.06, "levels": {"(+1/0)": {"r²SCAN's_level_as_percent_of_HSE06's_gap": 29, "G₀W₀'s_level_above_its_valence_band_eV": 1.13, "as_percent_of_its_gap": 28, "steps": [{"from_charge": 0, "to_charge": 1, "G₀W₀'s_level_with_the_atoms_held_eV": 0.91, "r²SCAN's_relaxation_energy_eV": 0.23, "change_in_a_larger_supercell_eV": -0.01}]}}}}, "HSE06": {"method": {"name": "HSE06 supercell at one k-point, with the atoms relaxed from where r²SCAN left them after a search in PBEsol, and corrected for its size, with r²SCAN's changes of energy in a larger supercell of 315 atoms", "program": "Our DFT code, after the semilocal runs in VASP 6.6.1, with our own scripts for the search, the relaxations and the size correction", "known_error": "As it's run here, against 9 measured levels of interstitials (all in Si or Ge), this method was 0.13 eV off on average, or 12% of the gap (28% at worst), where guessing mid-gap is 26% off. Any that it didn't find in the gap (2) count as at its edge. That missed our pass mark, since it lacked over a fifth of the levels. It gave no value for 1 more. The tests of the method as it's run here weren't blind: the calculation, and our rules for which values count, were refined after results on those cases had been seen, though nothing was fitted to them."}, "values": {"host_band_gap_eV": 3.81, "stable_charges": [2, 1, 0, -2], "transition_levels": [{"charges": "+2/+1", "above_valence_band_eV": 0.12, "below_conduction_band_eV": 3.69}, {"charges": "+1/0", "above_valence_band_eV": 1.21, "below_conduction_band_eV": 2.59}, {"charges": "0/-2", "above_valence_band_eV": 3.68, "below_conduction_band_eV": 0.13}]}}, "DD-RSH-CAM": {"method": {"name": "DD-RSH-CAM supercell at one k-point, with the atoms relaxed from where r²SCAN left them after a search in PBEsol, and corrected for its size, with r²SCAN's changes of energy in a larger supercell of 315 atoms", "program": "Our DFT code, after the semilocal runs in VASP 6.6.1, with our own scripts for the search, the relaxations and the size correction", "known_error": "As it's run here, against 9 measured levels of interstitials (all in Si or Ge), this method was 0.23 eV off on average, or 20% of the gap (54% at worst), and mostly too high, where guessing mid-gap is 26% off. Any that it didn't find in the gap (2) count as at its edge. That missed our pass mark, since it lacked over a fifth of the levels. It gave no value for 1 more. The tests of the method as it's run here weren't blind: the calculation, and our rules for which values count, were refined after results on those cases had been seen, though nothing was fitted to them."}, "values": {"host_band_gap_eV": 4.02, "stable_charges": [2, 1, 0, -3], "transition_levels": [{"charges": "+2/+1", "above_valence_band_eV": 0.77, "below_conduction_band_eV": 3.25}, {"charges": "+1/0", "above_valence_band_eV": 2.1, "below_conduction_band_eV": 1.92}, {"charges": "0/-3", "above_valence_band_eV": 3.7, "below_conduction_band_eV": 0.32}]}}}, "formation_energy_from_the_elements_in_mid_gap": {"about": "The guest comes from its element at 0 K, and any atom that it replaces returns to its own, so no compound limits their chemical potentials. The Fermi level is in the middle of HSE06's gap, and each method has its own lowest charge there. The elements have r²SCAN's structures and magnetic orders in each method, but for weak moments and moves worth under 0.05 eV, and any change that r²SCAN found in a larger supercell is added in each. Unless it's noted otherwise, the r²SCAN and rev-vdW-DF2 values are VASP's, shifted by our DFT code's difference from it on single points in r²SCAN. The HSE06 value comes from the same code and supercells as its levels, with no dispersion forces. The rev-vdW-DF2 value comes from single points in VASP on r²SCAN's structures and spins, at each charge within 0.5 eV of the lowest in r²SCAN. HSE06's and rev-vdW-DF2's formation energies haven't been checked against measurements. HSE06's value rests on elemental Ni, and a hybrid is poorly suited to a magnetic metal.", "r²SCAN": {"program": "VASP, shifted towards our DFT code", "charge": 0, "energy_eV": 2.66}, "HSE06": {"program": "our DFT code", "charge": 0, "energy_eV": 2.48, "by_charge_with_fermi_level_at_valence_band_top_eV": {"+2": 1.16, "+1": 1.27, "0": 2.48, "−2": 9.85}}, "rev-vdW-DF2": {"program": "VASP, shifted towards our DFT code", "charge": 0, "energy_eV": 2.55}, "agreement": {"on_the_sign": "they agree", "spread_eV": 0.18, "spread_as_percent_of_the_mean_size": 7}}, "explaining_quantities": {"about": "These are for the first supercell, and the charges that came out stable, except those whose energy is only an estimate. Each functional relaxes from the last one's structure, and stops once it's predicted to gain under 8 meV more (16 in r²SCAN, after its first step), so distances may be a few hundredths of an Å off its own minimum, or still the last one's. One k-point can split bonds that should be equal, by as much as 6% for a soft centre in a narrow gap, and so a splitting of that size doesn't show a real distortion. A guest's move off its site may be false too. Orbitals are Kohn–Sham ones at the supercell's one k-point, which misses the band edges, and count from that functional's own valence-band top with no correction for the cell's charge, so they aren't transition levels. The nearest atoms needn't all be bonded.", "host_band_edges_on_r²SCAN's_structure_with_the_mean_potentials_aligned": {"r²SCAN": {"valence_band_top_eV": 0.0, "conduction_band_bottom_eV": 3.24}, "HSE06": {"valence_band_top_eV": -0.43, "conduction_band_bottom_eV": 3.37}}, "host_static_permittivity_in_r²SCAN_principal_values": [7.3, 8.0, 8.2], "r²SCAN": {"moments_and_shares": "within VASP's atomic spheres", "by_charge": {"+2": {"nearest_atoms_Å": {"C": [2.01, 2.15], "B": [2.01, 2.02, 2.02, 2.02, 2.09, 2.1, 2.1, 2.1, 2.32]}, "largest_move_of_a_host_atom_Å": 0.1, "the_cell's_moment_μB": 2, "moment_on_the_guest_μB": 0.93, "highest_filled_orbital": {"eV": -0.36, "percent_on_the_guest": 17}, "lowest_empty_orbital": {"eV": 0.45, "percent_on_the_guest": 52}}, "+1": {"no_atom_moved_in_this_functional": true, "nearest_atoms_Å": {"B": [1.99, 1.99, 2.0, 2.0, 2.09, 2.09, 2.11, 2.11, 2.11], "C": [2.05, 2.25]}, "largest_move_of_a_host_atom_Å": 0.15, "the_cell's_moment_μB": 1, "moment_on_the_guest_μB": 0.51, "highest_filled_orbital": {"eV": 0.18, "percent_on_the_guest": 46}, "lowest_empty_orbital": {"eV": 0.93, "percent_on_the_guest": 52}}, "0": {"no_atom_moved_in_this_functional": true, "nearest_atoms_Å": {"B": [2.0, 2.01, 2.01, 2.01, 2.02, 2.08, 2.09, 2.09, 2.1], "C": [2.04, 2.23]}, "largest_move_of_a_host_atom_Å": 0.23, "the_cell's_moment_μB": 0, "highest_filled_orbital": {"eV": 0.81, "percent_on_the_guest": 51}, "lowest_empty_orbital": {"eV": 3.33, "percent_on_the_guest": 11}}, "-2": {"nearest_atoms_Å": {"B": [1.94, 1.96, 2.01, 2.03, 2.06, 2.12, 2.19, 2.24], "C": [2.07, 2.17, 2.29]}, "largest_move_of_a_host_atom_Å": 0.84, "the_cell's_moment_μB": 0, "highest_filled_orbital": {"eV": 1.43, "percent_on_the_guest": 29}, "lowest_empty_orbital": {"eV": 3.03, "percent_on_the_guest": 17}}}}, "HSE06": {"moments_and_shares": "Hirshfeld's and Voronoi's, in our DFT code", "by_charge": {"+2": {"nearest_atoms_Å": {"C": [2.01, 2.17], "B": [2.02, 2.02, 2.02, 2.02, 2.1, 2.1, 2.11, 2.11, 2.4]}, "largest_move_of_a_host_atom_Å": 0.17, "the_cell's_moment_μB": 2, "moment_on_the_guest_μB": 1.18, "highest_filled_orbital": {"eV": -0.51, "percent_on_the_guest": 2}, "lowest_empty_orbital": {"eV": 1.38, "percent_on_the_guest": 40}}, "+1": {"nearest_atoms_Å": {"B": [1.99, 2.0, 2.0, 2.0, 2.1, 2.1, 2.13, 2.13, 2.14], "C": [2.05, 2.25]}, "largest_move_of_a_host_atom_Å": 0.12, "the_cell's_moment_μB": 1, "moment_on_the_guest_μB": 0.67, "highest_filled_orbital": {"eV": -0.04, "percent_on_the_guest": 30}, "lowest_empty_orbital": {"eV": 2.21, "percent_on_the_guest": 43}}, "0": {"nearest_atoms_Å": {"B": [2.0, 2.0, 2.0, 2.0, 2.01, 2.09, 2.09, 2.09, 2.1], "C": [2.05, 2.23]}, "largest_move_of_a_host_atom_Å": 0.24, "the_cell's_moment_μB": 0, "highest_filled_orbital": {"eV": 0.67, "percent_on_the_guest": 36}, "lowest_empty_orbital": {"eV": 3.94, "percent_on_the_guest": 3}}, "-2": {"nearest_atoms_Å": {"B": [1.94, 1.96, 2.0, 2.02, 2.07, 2.13, 2.2, 2.24], "C": [2.07, 2.17, 2.29]}, "largest_move_of_a_host_atom_Å": 0.83, "the_cell's_moment_μB": 0, "highest_filled_orbital": {"eV": 1.43, "percent_on_the_guest": 18}, "lowest_empty_orbital": {"eV": 3.66, "percent_on_the_guest": 8}}}}, "DD-RSH-CAM": {"moments_and_shares": "Hirshfeld's and Voronoi's, in our DFT code", "by_charge": {"+2": {"nearest_atoms_Å": {"B": [2.03, 2.03, 2.03, 2.03, 2.12, 2.12, 2.13, 2.12, 2.44], "C": [2.03, 2.18]}, "largest_move_of_a_host_atom_Å": 0.21, "the_cell's_moment_μB": 2, "moment_on_the_guest_μB": 1.52, "highest_filled_orbital": {"eV": -0.54, "percent_on_the_guest": 1}, "lowest_empty_orbital": {"eV": 2.58, "percent_on_the_guest": 40}}, "+1": {"nearest_atoms_Å": {"B": [2.0, 2.0, 2.01, 2.01, 2.09, 2.1, 2.14, 2.14, 2.26], "C": [2.05, 2.26]}, "largest_move_of_a_host_atom_Å": 0.11, "the_cell's_moment_μB": 1, "moment_on_the_guest_μB": 0.84, "highest_filled_orbital": {"eV": -0.16, "percent_on_the_guest": 28}, "lowest_empty_orbital": {"eV": 3.57, "percent_on_the_guest": 26}}, "0": {"nearest_atoms_Å": {"B": [1.98, 1.99, 2.0, 2.0, 2.0, 2.09, 2.09, 2.09, 2.09], "C": [2.05, 2.22]}, "largest_move_of_a_host_atom_Å": 0.25, "the_cell's_moment_μB": 0, "highest_filled_orbital": {"eV": 0.5, "percent_on_the_guest": 33}, "lowest_empty_orbital": {"eV": 4.16, "percent_on_the_guest": 2}}, "-3": {"nearest_atoms_Å": {"B": [1.93, 1.98, 2.06, 2.07, 2.15, 2.32, 2.34], "C": [2.05, 2.09]}, "largest_move_of_a_host_atom_Å": 0.96, "the_cell's_moment_μB": 1, "moment_on_the_guest_μB": 0.9, "highest_filled_orbital": {"eV": 2.07, "percent_on_the_guest": 4}, "lowest_empty_orbital": {"eV": 4.12, "percent_on_the_guest": 5}}}}}, "structure": {"host": {"relaxed_in": "r²SCAN", "relaxed_by": "our DFT code", "cell": {"a": 8.752, "b": 5.594, "c": 5.045, "beta": 118.81}, "sites": [["B", "2a", 0, 0, 0], ["B", "2a", 0.1853, 0, 0.6569], ["B", "2a", 0.3835, 0, 0.6313], ["B", "2a", 0.694, 0, 0.8085], ["B", "4b", 0.0249, 0.1624, 0.324], ["B", "4b", 0.1327, 0.2567, 0.1186], ["B", "4b", 0.251, 0.2543, 0.5142], ["B", "4b", 0.3567, 0.1609, 0.3041], ["C", "2a", 0.1965, 0, 0.9944], ["C", "2a", 0.5729, 0, 0.9234], ["C", "2a", 0.8176, 0, 0.701]], "starting_structure": "a calculated one from the Alexandria database"}, "defect_in_r²SCAN": {"supercell_vectors_Å": [[-4.862, 0.0, 8.841], [-8.752, -5.594, 0.0], [8.752, -5.594, 0.0]], "the_16_nearest_atoms_from_the_guest_by_charge_Å": {"+2": [["C", -0.99, 0.01, 1.75], ["B", 0.29, -1.99, -0.04], ["B", 0.29, 2.0, -0.04], ["B", 1.8, -0.91, 0.07], ["B", 1.8, 0.92, 0.07], ["B", -1.22, -1.42, 0.94], ["B", -1.29, -1.39, -0.89], ["B", -1.29, 1.4, -0.89], ["B", -1.22, 1.43, 0.94], ["C", -1.26, 0.01, -1.74], ["B", 0.09, 0.01, -2.31], ["B", 2.35, 0.0, -1.41], ["B", 2.36, 0.0, 1.57], ["C", 1.45, 0.0, -2.71], ["B", -0.13, 0.0, 3.08], ["C", -0.38, -2.81, -1.41]], "+1": [["B", 1.77, -0.91, 0.04], ["B", 1.77, 0.92, 0.03], ["B", 0.25, 1.98, -0.07], ["B", 0.24, -1.98, -0.07], ["C", -1.07, 0.0, 1.75], ["B", -1.24, 1.41, 0.91], ["B", -1.25, -1.42, 0.9], ["B", -1.32, 1.37, -0.9], ["B", 0.07, 0.0, -2.11], ["B", -1.32, -1.38, -0.9], ["C", -1.35, 0.0, -1.79], ["B", 2.32, 0.0, -1.44], ["B", 2.33, 0.0, 1.53], ["C", 1.39, 0.0, -2.71], ["B", -0.18, 0.0, 3.05], ["B", -0.32, 2.82, 1.4]], "0": [["B", 1.76, -0.96, 0.04], ["B", 1.76, 0.97, 0.04], ["B", 0.29, -1.98, -0.06], ["B", 0.29, 1.98, -0.05], ["B", 0.1, 0.0, -2.02], ["C", -1.05, 0.0, 1.75], ["B", -1.23, -1.42, 0.91], ["B", -1.23, 1.42, 0.91], ["B", -1.3, -1.38, -0.89], ["B", -1.3, 1.38, -0.89], ["C", -1.34, 0.0, -1.78], ["B", 2.32, 0.0, -1.42], ["B", 2.32, 0.0, 1.52], ["C", 1.39, 0.0, -2.7], ["B", -0.17, 0.0, 3.05], ["B", -0.32, -2.82, 1.41]], "-2": [["B", -0.99, -0.92, 1.39], ["B", 1.66, -1.01, -0.28], ["B", 0.98, 0.02, -1.75], ["B", 1.17, 1.46, 0.79], ["B", -0.09, 0.71, 1.93], ["C", -1.86, -0.91, 0.0], ["B", -0.48, 1.04, -1.78], ["C", 1.01, -1.63, 1.02], ["B", -1.97, 0.52, -0.83], ["B", -1.06, 1.96, -0.28], ["C", -0.18, 2.03, 1.05], ["B", 2.5, 0.54, -0.82], ["B", 1.01, -1.83, -1.75], ["B", -0.18, -2.41, 1.86], ["B", 1.42, 0.21, 2.7], ["B", -1.93, -2.28, -0.81]]}}}, "notes": {"on all the methods": ["Charges from +4 to −4 were calculated, in a supercell of 120 atoms whose images lie 10.1 Å apart. There, at one mean-value k-point, away from Γ, VASP relaxed 165 defect structures with PBEsol, and then, with r²SCAN, the best at each charge that the defect held. A relaxation stops, often at its first step in the second functional, once it is predicted to gain under 4 meV more in the first or 8 meV in the second (16 after its first step), and that gain is counted. One that runs out of steps may have up to 50 meV left. The size correction (after Kumagai and Oba) uses a static permittivity of 7.3 to 8.2 by axis. Of the structures in PBEsol, 72 began from random places, at charges of +2, +1, 0, −1, −2 and −3, and five of these came to no usable end. Where PBEsol left other forms near the best there, the lowest few were relaxed in r²SCAN too. Last, eleven in PBEsol began from the best structure of a nearby charge. That stage found no clearly lower state that is counted.", "Only its likeliest places and some random ones were calculated, so a lower one may have been missed.", "A guest that takes a host atom's site, and leaves that atom between the others, can count as this defect too, but the search often misses such forms. The values aren't compared with those of the two as separate defects, which may cost less.", "Only the nearest neighbours are listed, so longer bonds may be left out.", "Every value leaves out spin–orbit coupling, which in r²SCAN hardly changes the host's gap.", "The host was relaxed with its symmetry kept. On a coarser k-mesh that both codes took, VASP's gap with the supercell's PAW files differs from our DFT code's in HSE06 by −0.003 eV (−0.1%), and in DD-RSH-CAM by −0.001 eV (+0.0%).", "DD-RSH-CAM's share of exact exchange comes from the electronic permittivity in r²SCAN, and wasn't made self-consistent. Fitted to the screening in the random-phase approximation on r²SCAN's bands, its inverse range is 1.51 Å⁻¹.", "The search can still miss a lower structure. In 91 settled defects of a random sample, twelve further random starting structures at each charge that they held lowered the least energy at some Fermi level by over 0.1 eV in 11, in r²SCAN's first supercell. The median of those falls was 0.4 eV (17% of the gap), and the largest 1.9 eV. Counting unstable charges too, 27 of 424 states fell by over 0.1 eV. This record's values include no such further random structures.", "To scale any error here, 0.1 eV is 2.6% of this crystal's gap in HSE06. The tests and other runs of ours that the methods' notes cite mostly used earlier builds of the programs."], "on r²SCAN": ["Aligned by the mean electrostatic potential, HSE06's valence-band top lies 0.43 eV below r²SCAN's, and its conduction-band bottom 0.13 eV above r²SCAN's, whose gap is 3.24 eV with the supercell's settings. Unless it is said below, a deep level stays put while those edges move, so its depth changes by that edge's shift.", "With r²SCAN, VASP also relaxed the states that are stable or nearly so in a larger supercell, of 315 atoms whose images lie 13.3 Å apart, and corrected them likewise. That changed their energies by −0.06 eV at +2, −0.04 eV at +1, −0.06 eV at 0, −0.04 eV at −1 and −0.04 eV at −2. The results include those changes, while the structures and the relaxation that follows a capture are the first cell's. Any other charge takes the change of the nearest one that was repeated. Counting from the valence-band top, the first cell alone gave (+2/+1) at 0.17 eV; (+1/0) at 1.10 eV; (0/−2) at 3.73 eV.", "The level (0/−2) takes more than one electron at once (negative U), and there the charge −1 lies 0.26 eV higher.", "At a charge of +2, with two unpaired electrons and 52% of the atoms' spin on one Ni, it has 9 B at 2.01 to 2.32 Å and 2 C at 2.01 to 2.15 Å. At a charge of +1, with one unpaired electron and 56% of the atoms' spin on one Ni, it has 9 B at 1.99 to 2.11 Å and 2 C at 2.05 to 2.25 Å. At a charge of 0, it has 9 B at 2.00 to 2.10 Å and 2 C at 2.04 to 2.23 Å. At a charge of −2, it has 8 B at 1.94 to 2.24 Å and 3 C at 2.07 to 2.29 Å, and one C atom has moved 0.8 Å off its site.", "From its element at 0 K, whatever else that would form, it costs 0.37 eV less.", "Of that relaxation, 0.04 eV is the correction for the cell's size, mostly for the ions' polarisation beyond it. The motion and its forces are only those within the cell. By the forces that set off that motion, the phonons' mean energy is 88 meV, and so the Huang–Rhys factor is 2.2. That makes the band 0.30 eV wide at half its height in the cold, and 0.31 eV at 300 K. The two states' parabolas cross 8.4 eV up, which is the classical barrier to capture without light. Any error in HSE06's gap passes into these energies. Stiff modes rule the phonons' mean energy, so the Huang–Rhys factor is a lower bound. This isn't the light of a transition within Ni's own d or f shells, which wasn't calculated. In our tests of an earlier version of this method in GaN, emission peaks were 0.15 to 0.9 eV too low, or 4 to 26% of its gap.", "Where Ni has a partly filled d or f shell, its levels are less sure, since r²SCAN misplaces such a shell. That near the valence-band top, and at so high a charge, (+2/+1) may not lie in the gap at all, given the error of the correction for the cell's size. That near the conduction-band bottom, and at so high a charge, (0/−2) may not lie in the gap at all, given the error of the correction for the cell's size.", "These numbers aren't settled, and are only for information. With the Fermi level at the valence-band top, the formation energy came out at 4.52 eV at a charge of +4.", "At a charge of +3, −3 and −4, where it isn't stable, the last carriers may be the band's own, which only so small a cell holds near the defect. The size correction reaches 2.8 eV in the first supercell, so the energy at a charge of +3 and −4 is less sure. The level (+2/+1) lies inside r²SCAN's own valence band, and would leave the gap if it moved with that edge to HSE06's. The level (0/−2) lies inside r²SCAN's own conduction band, and would leave the gap if it moved with that edge to HSE06's. HSE06 often makes so wide a gap too narrow, by a few tenths of an eV or, in the widest, by over 2 eV, so levels may lie further from one edge or both than is given, and one just inside the true gap may be missed. The edges' error also passes into the formation energies of charged states, and of those with a shallow or localised carrier.", "The chemical potentials rest on energies at 0 K in r²SCAN, by our DFT code, of the elements, the host and any competing phases, each relaxed within its symmetry and searched for lower magnetic states in small cells. Those phases were picked from lists of known and predicted crystals by earlier calculations and learned potentials' estimates, so one may have been missed. Unmeasured cells that seem to be only the host with a little of the guest weren't counted."], "on HSE06": ["Our DFT code then relaxed the perfect cell and ten of the defect's structures in HSE06, on the same lattice. The perfect cell's atoms hardly moved. The valence-band top and the gap of 3.81 eV are HSE06's by our DFT code for the crystal's own cell, whose atoms were relaxed likewise, but on a k-mesh and with its symmetry kept. That widened the gap by 0.01 eV.", "At each structure's end our DFT code searched for a lower electronic state, with the net spin free. The atoms were held in that search, so it can miss a state that is lower only once they have moved. At a charge of +4 it found a state 0.03 eV lower, with a net moment of 0.0 μB, which isn't counted, since a carrier is in a band or a wide orbital there, which gains too much by exchange with itself in so small a cell.", "With r²SCAN, VASP also relaxed the states that are stable or nearly so in a larger supercell, of 315 atoms whose images lie 13.3 Å apart, and corrected them likewise. That changed their energies by −0.06 eV at +2, −0.04 eV at +1, −0.06 eV at 0, −0.04 eV at −1 and −0.04 eV at −2. HSE06 wasn't run in that cell, and its energies at those charges are given the same changes. Any other charge takes the change of the nearest one that was repeated.", "It takes more than one electron at once (negative U), and there the charge −1 lies 0.24 eV higher.", "Counting from the valence-band top, the study from r²SCAN's energies, in HSE06's gap of 3.80 eV on r²SCAN's structure, has (+2/+1) at 0.18 eV; (+1/0) at 1.09 eV; (0/−2) at 3.74 eV.", "At a charge of +2, with two unpaired electrons and 59% of the atoms' spin on one Ni, it has 2 C at 2.01 to 2.17 Å and 9 B at 2.02 to 2.40 Å. At a charge of +1, with one unpaired electron and 64% of the atoms' spin on one Ni, it has 9 B at 1.99 to 2.14 Å and 2 C at 2.05 to 2.25 Å. At a charge of 0, it has 9 B at 2.00 to 2.10 Å and 2 C at 2.05 to 2.23 Å. At a charge of −2, it has 8 B at 1.94 to 2.24 Å and 3 C at 2.07 to 2.29 Å, and one C atom has moved 0.8 Å off its site.", "The defect's own relaxation in HSE06 gained 0.02 eV at +4, 0.03 eV at +3, 0.03 eV at +2, 0.02 eV at +1, 0.01 eV at 0, 0.01 eV at −1, 0.01 eV at −2, 0.03 eV at −3 and 0.02 eV at −4.", "Of that relaxation, 0.04 eV is the correction for the cell's size, mostly for the ions' polarisation beyond it. The motion and its forces are only those within the cell. By the forces that set off that motion, the phonons' mean energy is 80 meV, and so the Huang–Rhys factor is 3.1. That makes the band 0.33 eV wide at half its height in the cold, and 0.34 eV at 300 K. The two states' parabolas cross 5.6 eV up, which is the classical barrier to capture without light. Any error in HSE06's gap passes into these energies. Stiff modes rule the phonons' mean energy, so the Huang–Rhys factor is a lower bound. This isn't the light of a transition within Ni's own d or f shells, which wasn't calculated. This hybrid's light, as it's calculated here, wasn't checked against measurement.", "Where Ni has a partly filled d or f shell, its levels are less sure, since its starting structures and spins come from semilocal functionals, and a hybrid too can misplace such a shell. That near the valence-band top, and at so high a charge, (+2/+1) may not lie in the gap at all, given the error of the correction for the cell's size. That near the conduction-band bottom, and at so high a charge, (0/−2) may not lie in the gap at all, given the error of the correction for the cell's size.", "HSE06 often makes so wide a gap too narrow, by a few tenths of an eV or, in the widest, by over 2 eV, so levels may lie further from one edge or both than is given, and one just inside the true gap may be missed."], "on DD-RSH-CAM": ["Our DFT code then relaxed the perfect cell and ten of the defect's structures in DD-RSH-CAM, on the same lattice. The perfect cell's atoms hardly moved. The valence-band top and the gap of 4.02 eV are DD-RSH-CAM's by our DFT code for the crystal's own cell, whose atoms were relaxed likewise, but on a k-mesh and with its symmetry kept. That narrowed the gap by 0.01 eV. DD-RSH-CAM's share of exact exchange falls from 100% at short range to 15% at long range, which is the inverse of the crystal's electronic permittivity, and is half way between at 0.3 Å.", "At each structure's end our DFT code searched for a lower electronic state, with the net spin free. The atoms were held in that search, so it can miss a state that is lower only once they have moved. At a charge of +4 the state that counts is that search's, with two unpaired electrons, and lies 1.10 eV below the state with no net spin from which the search began, which is part of its gain on relaxing.", "With r²SCAN, VASP also relaxed the states that are stable or nearly so in a larger supercell, of 315 atoms whose images lie 13.3 Å apart, and corrected them likewise. That changed their energies by −0.06 eV at +2, −0.04 eV at +1, −0.06 eV at 0, −0.04 eV at −1 and −0.04 eV at −2. DD-RSH-CAM wasn't run in that cell, and its energies at those charges are given the same changes. Any other charge takes the change of the nearest one that was repeated.", "As the Fermi level rises through the gap, the defect's charge goes from +2 to +1, then 0, then −3. (+2/+1) lies 0.77 eV above the valence-band top and 3.25 eV below the conduction-band bottom. (+1/0) lies 2.10 eV above the valence-band top and 1.92 eV below the conduction-band bottom. (0/−3) lies 3.70 eV above the valence-band top and 0.32 eV below the conduction-band bottom. It takes more than one electron at once (negative U), and there the charge −1 lies 0.30 eV higher and −2 lies 0.13 eV higher.", "Counting from the valence-band top, the study from r²SCAN's energies, in HSE06's gap of 3.8 eV, has (+2/+1) at 0.18 eV; (+1/0) at 1.09 eV; (0/−2) at 3.74 eV.", "At a charge of +1, with one unpaired electron and 79% of the atoms' spin on one Ni, it has 9 B at 2.00 to 2.26 Å and 2 C at 2.05 to 2.26 Å. At a charge of 0, it has 9 B at 1.98 to 2.09 Å and 2 C at 2.05 to 2.22 Å. At a charge of −3, with one unpaired electron and 77% of the atoms' spin on one Ni, it has 7 B at 1.93 to 2.34 Å and 2 C at 2.05 to 2.09 Å, and one C atom has moved 1.0 Å off its site.", "The defect's own relaxation in DD-RSH-CAM gained 1.13 eV at +4, 0.11 eV at +3, 0.11 eV at +2, 0.09 eV at +1, 0.01 eV at 0, 0.02 eV at −1, 0.03 eV at −2, 0.22 eV at −3 and 0.03 eV at −4.", "At a charge of 0 the defect can capture a hole from the valence-band top, which frees 2.10 eV. Of that relaxation, 0.06 eV is the correction for the cell's size, mostly for the ions' polarisation beyond it. The motion and its forces are only those within the cell. By the forces that set off that motion, the phonons' mean energy is 79 meV, and so the Huang–Rhys factor is 4.4. That makes the band 0.39 eV wide at half its height in the cold, and 0.41 eV at 300 K. The two states' parabolas cross 2.2 eV up, which is the classical barrier to capture without light. Any error in DD-RSH-CAM's gap passes into these energies. Stiff modes rule the phonons' mean energy, so the Huang–Rhys factor is a lower bound. This isn't the light of a transition within Ni's own d or f shells, which wasn't calculated. This hybrid's light, as it's calculated here, wasn't checked against measurement.", "Where Ni has a partly filled d or f shell, its levels are less sure, since its starting structures and spins come from semilocal functionals, and a hybrid too can misplace such a shell."]}, "run_times": ["HSE06 single point, with a search for lower states, in our DFT code (120 atoms): 14 s on one H200.", "HSE06 relaxation, with a search for lower states, in our DFT code (120 atoms): 9 s on one H200.", "HSE06 band edges of the host in our DFT code (15 atoms): 17 s on 16 vCPUs (AMD EPYC).", "HSE06 relaxation of the host's own cell in our DFT code (15 atoms): 28 s on 8 vCPUs (AMD EPYC).", "HSE06 band edges of the host in our DFT code (15 atoms): 174 s on 8 vCPUs (Intel Xeon).", "HSE06 relaxation, with a search for lower states, in our DFT code, 10 runs (121 atoms): 227 to 1,496 s each on 8 vCPUs (AMD EPYC, Intel Xeon).", "DD-RSH-CAM single point, with a search for lower states, in our DFT code (120 atoms): 22 s on one H200.", "DD-RSH-CAM relaxation, with a search for lower states, in our DFT code (120 atoms): 11 s on one H200.", "DD-RSH-CAM band edges of the host in our DFT code (15 atoms): 22 s on 16 vCPUs (AMD EPYC).", "DD-RSH-CAM relaxation of the host's own cell in our DFT code (15 atoms): 44 s on 8 vCPUs (AMD EPYC).", "DD-RSH-CAM band edges of the host in our DFT code (15 atoms): 63 s on 8 vCPUs (AMD EPYC).", "DD-RSH-CAM relaxation, with a search for lower states, in our DFT code, 10 runs (121 atoms): 374 to 3,556 s each on 8 vCPUs (AMD EPYC, Intel Xeon).", "HSE06 single point, with a search for lower states, in our DFT code (121 atoms): 68 s on 8 vCPUs (AMD EPYC).", "DD-RSH-CAM single point, with a search for lower states, in our DFT code (121 atoms): 425 s on 8 vCPUs (AMD EPYC).", "HSE06 single point of a reference in our DFT code (1 atoms): 65 s on 8 vCPUs (AMD EPYC).", "r²SCAN single point, with a search for lower states, in our DFT code, 5 runs (120 to 121 atoms): 61 to 135 s each on 8 vCPUs (AMD EPYC, Intel Xeon).", "r²SCAN single point of a reference in our DFT code (1 atoms): 4 s on 8 vCPUs (AMD EPYC).", "G₀W₀ of the host in our DFT code (15 atoms): 19 s on 16 vCPUs (AMD EPYC).", "G₀W₀ of a doped supercell in our DFT code (121 atoms): 38 s on 16 vCPUs (AMD EPYC)."]}